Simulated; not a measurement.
{"formula": "SrNi6Ga4", "space_group": "P-6m2", "property": "orbital make-up of the electronic states", "method": {"name": "r²SCAN, with Löwdin's projections of the states", "program": "our DFT code", "known_error": "In our tests on 61 crystals, our DFT code and VASP agreed within 0.05 eV on a centre and 1 point on a share nine times in ten, but another choice of orbitals often changes a share by 10 to 60% of itself, and typically moves a centre by 0.1 eV, or by 0.3 for an early metal's d and 0.7 for a metal's p."}, "notes": ["Our DFT code projects the states on free atoms' orbitals, made orthogonal by Löwdin's method, and our own script averages over energy, so counts and shares are approximate.", "A shell's centre is the mean energy of the middle 80% of its filled states, over all its element's atoms, and its marks are the means around their 10% and 90% points. Its count includes its share of the bonds, so a formally empty shell has one too.", "Energies are from the Fermi level, and states are counted down to −12 eV, or −17 for Ga 4s and Ga 4p. A shell may have gaps between its marks, so its centre is a mean and needn't be a level. Weight in a distant band can pull a mark far out, and the centre too.", "Densities of states are of both spins, and are converged to about 5%, except beside narrow peaks and in dips. Those at the Fermi level are averaged over about 0.1 eV, so beside a steep edge they take in its tail.", "The rest of the states lies in shells that aren't named, such as most elements' outer s, or in no orbital, as between the atoms. Most metals' empty p shells aren't projected on, so their neighbours' counts and shares take in part of that weight.", "The empty d shell of Sr is projected on for the shares, and not for the counts.", "The d shell of Sr is wide enough to take in part of the neighbours' states, so its weight at the Fermi level can be too high."], "values": {"filled_shells": {"Ni 3d": {"electrons_per_atom": 8.9, "centre_eV": -1.83, "lower_mark_eV": -3.2, "upper_mark_eV": -0.9}, "Ga 4s": {"electrons_per_atom": 1.3, "centre_eV": -6.87, "lower_mark_eV": -9.6, "upper_mark_eV": -2.5}, "Ga 4p": {"electrons_per_atom": 2.5, "centre_eV": -3.44, "lower_mark_eV": -7.1, "upper_mark_eV": -1.0}}, "states_at_the_fermi_level_per_eV_per_atom": 0.54, "mean_states_per_eV_per_atom_in_ranges_from_the_fermi_level": {"−1.5 to 0 eV": 1.47, "−0.3 to 0 eV": 0.46, "0 to 0.3 eV": 0.54, "0 to 1.5 eV": 0.44}, "shares_at_the_fermi_level_percent": {"Ni 3d": 60, "Ga 4p": 24, "Sr 4d": 7, "Ga 4s": 4, "the rest": 6}, "states_at_the_fermi_level_per_eV_per_atom_of_its_element": {"Sr 4d": 0.42, "Ni 3d": 0.6, "Ga 4s": 0.053, "Ga 4p": 0.35}}, "structure": {"cell": {"a": 6.826, "c": 3.827}, "sites": [["Sr", "1a", 0, 0, 0], ["Ni", "3j", 0.5343, 0.4657, 0], ["Ni", "3k", 0.2101, 0.7899, 0.5], ["Ga", "1c", "1/3", "2/3", 0], ["Ga", "3k", 0.7982, 0.2018, 0.5]], "relaxed_in": "r²SCAN", "starting_structure": "a calculated one from the Alexandria database"}, "ground_state": {"method": "r²SCAN", "program": "our DFT code", "energy_above_hull_meV_per_atom": 73, "magnetic_order": "none"}, "notes_on_the_results": {"notes": ["Within 1.5 eV of the Fermi level the density of states, per eV and atom and averaged over about 0.1 eV, is highest (3.80) at −1.30 eV. It stays above half of that from −1.78 to −1.02 eV, which reaches beyond those 1.5 eV. Within 1.5 eV of the Fermi level it is lowest (0.33) at the upper end of that range."]}, "run_times": {"this_property": ["Our DFT code, r²SCAN single point with density of states, 2 runs (11 atoms, 324 k-points, 2,057-point k-mesh for the density of states): 32 to 35 s each on 16 vCPUs (AMD EPYC).", "Of these, the runs added for the analysis of the shells (methods run: r²SCAN) used 9.3 vCPU-minutes.", "Of these, the runs added for the analysis of the Fermi level (methods run: r²SCAN) used 8.5 vCPU-minutes.", "A calculation may also rest on runs that weren't added for it."]}}